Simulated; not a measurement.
{"formula": "Rb2KIrF6", "space_group": "C2/m", "property": "effective masses", "method": {"name": "r²SCAN without spin–orbit coupling or phonons, as the bare bands' conductivity masses, averaged over each edge's carriers at 300 K", "program": "The DFT code and BoltzTraP2 26.3.1"}, "notes": ["A carrier's mass is the harmonic mean over directions.", "The distance to the next band is the least at one k-point, among the states within 0.1 eV of the edge.", "Spin–orbit coupling on its heavy atoms can change the masses markedly.", "Coordinates of k are in the reciprocal axes of the conventional cell.", "The remaining notes are on the crystal's structure and ground state.", "In our tests on compounds of Rh, Ir, Pd, Pt or Au with oxygen or a halogen, the gap in r²SCAN was typically 30 to 50% narrower than HSE06's, which may itself be too wide.", "With spin–orbit coupling a gap in r²SCAN is usually too narrow, so it needn't be nearer the real one than the gap without."], "caution": "Some of these results are doubtful; see the notes after them.", "structure": {"cell": {"a": 10.83, "b": 6.196, "c": 6.465, "beta": 124.76}, "sites": [["Rb", "4i", 0.2436, 0, 0.7399], ["K", "2a", 0, 0, 0], ["Ir", "2d", 0, 0.5, 0.5], ["F", "4i", 0.2801, 0, 0.2148], ["F", "8j", 0.0357, 0.2729, 0.3165]], "relaxed_in": "r²SCAN", "starting_structure": "a calculated one from the Open Quantum Materials Database"}, "values": {"electron_mass_mₑ": 3.6, "electron_masses_by_direction_mₑ": {"along b": 3.2, "at 4° from c": 3.2, "at 4° from the normal to the bc plane": 4.7}, "electron_density_of_states_mass_mₑ": 6.7, "effective_density_of_conduction_states_at_300_K_per_cm3": 4.3e+20, "conduction_bottom_at": "zone-boundary point k = (0.5, 0.5, −0.5)", "distance_to_the_next_conduction_band_eV": 0.06, "hole_mass_mₑ": 36, "hole_masses_by_direction_mₑ": {"along b": 29, "at 2° from a": 36, "at 2° from the normal to the ab plane": 47}, "hole_density_of_states_mass_mₑ": 43, "effective_density_of_valence_states_at_300_K_per_cm3": 7.1e+21, "valence_top_at": "zone-boundary point k = (0.5, 0.5, −0.5)", "distance_to_the_next_valence_band_eV": 0.0}, "ground_state": {"method": "r²SCAN", "program": "dft", "energy_above_hull_meV_per_atom": 0, "magnetic_order": "none"}, "notes_on_the_results": {"notes": ["The valence band comes within 0.02 eV of its top at the zone-boundary point k = (0.5, 0.5, −0.5) too.", "The remaining notes are on the crystal's structure and ground state.", "The crystal's relaxation began in space group P-1 with 10 atoms in the primitive cell, and ended within 0.03 Å of the higher symmetry of space group C2/m."], "on_the_method": {"known_error": "We have no test on bands as narrow as its electrons' and holes', whose masses depend strongly on the functional, and whose real carriers often hop as small polarons."}}, "run_times": {"this_property": ["r²SCAN single point with band energies, 5 runs (10 atoms, 60 k-points): from 8 s (bands at 289 k-points) to 19 s (bands at 320 k-points) on 16 vCPUs, summing to 58 s.", "BoltzTraP2, band interpolation and Boltzmann transport (10 atoms, 6 bands, 554 irreducible k-points): 14 s on 4 vCPUs (Intel Xeon).", "Together these used 16 vCPU-minutes."]}}